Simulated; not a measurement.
{"material": "Pm-3m ScRh₃(100) on Pa-3 PdAs₂(100)", "family": "joints between two conductors", "design": {"substrate": "PdAs2", "film": "ScRh3", "fit": 1}, "method": "One abrupt interface between two stoichiometric slabs in vacuum, at 0 K, with the film strained to the substrate. Indices are on the axes of each space group's standard setting. Each crystal was relaxed beforehand in r²SCAN+rVV10 in VASP. The learned potential PET-MAD ranked its faces and endings, and with D3 chose the arrangement, and but for magnetic metals and some other magnets set the film's thinning and inner displacements and each slab's far face, which DFT holds as they are. r²SCAN+rVV10 in our DFT code (PAW, 480 eV, dipole correction) relaxed up to 6 Å on each side of the interface, and the same atoms of each slab alone, for up to three pairs of endings. The values are those of the pair with the highest work of separation less the cost of its two cuts, which is the potential's less what the bare slabs gain in DFT.", "check_against_measurements": {"summary": "The works were compared with published values for 30 pairs. The 6 pairs of solid elements, whose values rest on estimated surface energies, were 0.27 J/m² off (root mean square), but the 24 of a metal on a carbide, nitride or boride, mostly measured as liquid drops and then raised by 28% (the median by which the solid metals' calculated surface energies exceed their liquids' measured surface tensions), were 1.3 J/m² too high on average, and their differences hardly beat predicting none (1.15 against 1.26 J/m²). The work functions of 41 faces, nearly all of elements, were 0.31 eV off, and 0.11 eV too low on average. Works between other compounds, and the distance, are unchecked. About a fifth of the library was added after this comparison: most of its magnets, ordered alloys and semimetals, every crystal of over 24 atoms, and those with Pr, Nd or a noble gas.", "properties": {"work of separation": {"bar": "missed, with an error in a change of 1.18 J/m², against a bar of 0.45 and 1.44 for predicting no change", "least_change_taken_as_resolved": "1.45 J/m²"}, "contact potential": {"bar": "missed, with an error in a change of 0.41 eV, against a bar of 0.30 and 0.82 for predicting no change", "least_change_taken_as_resolved": "0.45 eV"}}}, "warnings": ["Nothing tests how far the two crystals would react in time, or whether this interface could be grown. Other faces, endings or oxygen contents can give very different values."], "substrate": {"formula": "PdAs2", "space_group": "Pa-3", "lattice_lengths_A": [6.01, 6.01, 6.01], "face": "(100)", "cells_in_the_ending": 1, "outer_planes_before_relaxing": "As₂, Pd₂ at 0.7 Å, As₂ at 1.4 Å", "on_the_relaxed_bare_face": "each element's outermost atom lies at a depth of 0.0 Å for As and 0.7 Å for Pd", "bare_work_function_eV": 5.09}, "film": {"formula": "ScRh3", "space_group": "Pm-3m", "lattice_lengths_A": [3.891, 3.891, 3.891], "face": "(100)", "cells_in_the_ending": 1, "outer_planes_before_relaxing": "Rh₂, ScRh at 1.9 Å", "on_the_relaxed_bare_face": "each element's outermost atom lies at a depth of 0.0 Å for Rh and 1.9 Å for Sc", "note": "The lattice lengths are the unstrained crystal's, and the bare levels the strained film's.", "bare_work_function_eV": 5.0}, "fit": "5 cells of ScRh₃(100) on 2 of PdAs₂(100), with [02-1] along [011], in 72.2 Å² and 108 atoms; the film is strained by −2.3% and −2.3% in the plane and +2.7% along its normal", "values": {"work_of_separation_J_per_m2": 3.24, "shortest_distance_across_A": 2.37, "contact_potential_eV": -0.1}, "standard_errors": {"work_of_separation_J_per_m2": 0.02, "contact_potential_eV": 0.27, "shortest_distance_across_A": 0.02}, "definitions": {"work_of_separation_J_per_m2": "The energy to part the interface into two relaxed slabs, with the film still strained.", "shortest_distance_across_A": "The shortest distance between an atom of the substrate and one of the film.", "contact_potential_eV": "The film's work function less the substrate's, on the bare faces that join.", "standard_errors": "Rough allowances for tied endings, a field in a slab, charge in r²SCAN's bands or a semimetal's gap on the k-mesh. They aren't statistical, and leave out the method's own error."}, "search": ["the learned potential PET-MAD, with D3's dispersion, relaxed 32 placings of 2 pairs of endings, and has a work of separation of 3.60 J/m² for this one", "PdAs₂ ends, before relaxing and in one cell of its face, in As₂, Pd₂ at 0.7 Å, As₂ at 1.4 Å", "ScRh₃ ends, before relaxing and in one cell of its face, in Rh₂, ScRh at 1.9 Å"], "other_endings": ["in the same DFT with ScRh₃ ending in ScRh, Rh₂ at 1.9 Å, which ranks 0.05 J/m² behind: contact potential −0.63 eV and work of separation 3.19 J/m², with a bare work function of 4.47 eV for ScRh₃ and Rh–As nearest across (its joined cell's furthest atom, of As, moved 0.26 Å)", "another pair of endings ties with the first, in this ranking or in the potential's alone, so its values could have come first"], "bonding": "shortest distance across 2.37 Å (Rh–As, the film's atom first); contacts within 1.17 times their covalent radii and 0.7 Å of both atoms' shortest: Rh–As 22.1 per nm² at 2.37–2.64 Å, Rh–Pd 12.5 per nm² at 2.68–3.11 Å", "structure": {"cell_A": [[6.01, 6.01, 0.0], [-6.01, 6.01, 0.0], [0.0, 0.0, 35.84]], "symbols": "As As Pd Pd As As As As Pd Pd As As As As Pd Pd As As As As Pd Pd As As As As Pd Pd As As As As Pd Pd As As As As Pd Pd As As As As Pd Pd As As Sc Rh Rh Rh Sc Rh Rh Rh Sc Rh Rh Rh Sc Rh Rh Rh Sc Rh Rh Rh Sc Rh Rh Rh Sc Rh Rh Rh Sc Rh Rh Rh Sc Rh Rh Rh Sc Rh Rh Rh Sc Rh Rh Rh Sc Rh Rh Rh Sc Rh Rh Rh Sc Rh Rh Rh Sc Rh Rh Rh", "substrate_atoms": 48, "positions_from_the_learned_potential_A": [[3.78, 3.87, 6.93], [-0.78, 6.88, 6.94], [-0.05, 3.07, 7.69], [-2.96, 6.07, 7.69], [2.32, 2.39, 8.16], [0.68, 5.4, 8.16], [3.71, 5.3, 9.92], [-0.71, 8.31, 9.92], [-6.0, 6.0, 10.59], [3.0, 3.0, 10.59], [-3.71, 6.71, 11.27], [0.71, 3.71, 11.27], [-2.29, 9.72, 12.89], [-0.69, 6.67, 12.94], [0.01, 2.99, 13.59], [-3.01, 6.0, 13.59], [-3.7, 8.3, 14.24], [0.69, 5.27, 14.37], [3.66, 5.32, 15.98], [-0.7, 8.26, 15.91], [5.91, 5.97, 16.61], [-2.96, 9.02, 16.46], [-3.8, 6.81, 17.37], [0.76, 3.59, 17.44], [-2.23, 3.87, 6.93], [-0.78, 0.87, 6.94], [-0.05, 9.08, 7.69], [3.05, 6.07, 7.69], [2.32, 8.4, 8.16], [-5.33, 5.4, 8.16], [-2.3, 5.3, 9.92], [-0.71, 2.3, 9.92], [0.01, 6.0, 10.59], [3.0, 9.01, 10.59], [2.3, 6.71, 11.27], [0.71, 9.72, 11.27], [-2.29, 3.7, 12.89], [5.31, 6.68, 12.93], [0.01, 8.99, 13.59], [3.0, 6.0, 13.6], [2.31, 8.3, 14.23], [0.69, 11.29, 14.34], [-2.36, 5.32, 15.94], [-0.72, 2.24, 15.9], [-0.12, 5.97, 16.67], [-2.97, 3.02, 16.43], [2.18, 6.86, 17.42], [0.75, 9.62, 17.41], [-2.79, 4.62, 28.91], [-1.58, 2.22, 28.88], [-0.98, 4.02, 26.93], [2.62, 8.83, 26.93], [-2.79, 4.63, 24.94], [-1.59, 2.22, 24.96], [-0.99, 4.02, 22.96], [2.61, 8.83, 22.94], [-2.79, 4.66, 21.01], [-1.58, 2.22, 20.94], [-1.11, 4.05, 18.88], [2.63, 8.82, 19.06], [0.82, 3.42, 28.91], [-3.99, 7.03, 28.88], [2.62, 2.82, 26.93], [0.22, 1.62, 26.93], [0.82, 3.42, 24.94], [-3.99, 7.03, 24.96], [2.62, 2.82, 22.95], [0.22, 1.62, 22.96], [0.77, 3.41, 20.99], [-3.98, 7.05, 20.96], [2.61, 2.82, 19.07], [0.2, 1.64, 18.9], [2.02, 7.03, 28.91], [3.23, 4.62, 28.88], [3.82, 6.43, 26.93], [1.42, 5.22, 26.93], [2.02, 7.03, 24.94], [3.22, 4.62, 24.96], [3.83, 6.43, 22.95], [1.42, 5.22, 22.97], [2.02, 7.05, 20.99], [3.2, 4.63, 20.98], [3.95, 6.43, 18.95], [1.44, 5.23, 19.04], [5.63, 5.83, 28.91], [0.82, 9.43, 28.88], [-4.59, 5.22, 26.93], [-0.98, 10.03, 26.93], [5.62, 5.83, 24.94], [0.82, 9.43, 24.96], [-4.59, 5.22, 22.96], [-0.98, 10.03, 22.96], [5.64, 5.79, 21.02], [0.8, 9.41, 20.94], [-4.61, 5.25, 19.06], [-1.13, 10.05, 18.88], [-1.58, 8.23, 28.91], [-0.38, 5.83, 28.88], [0.22, 7.63, 26.93], [-2.19, 6.43, 26.93], [-1.59, 8.23, 24.94], [-0.38, 5.83, 24.96], [0.21, 7.62, 22.96], [-2.19, 6.43, 22.95], [-1.57, 8.23, 20.98], [-0.36, 5.81, 20.98], [0.21, 7.65, 18.9], [-2.07, 6.43, 18.98]], "relaxed_positions_A": [[3.78, 3.87, 6.93], [-0.78, 6.88, 6.94], [-0.05, 3.07, 7.69], [-2.96, 6.07, 7.69], [2.32, 2.39, 8.16], [0.68, 5.4, 8.16], [3.71, 5.3, 9.92], [-0.71, 8.31, 9.92], [-6.0, 6.0, 10.59], [3.0, 3.0, 10.59], [-3.71, 6.71, 11.27], [0.71, 3.71, 11.27], [-2.31, 9.69, 12.89], [-0.69, 6.65, 12.92], [0.01, 2.97, 13.57], [-3.01, 5.98, 13.59], [-3.69, 8.28, 14.25], [0.67, 5.26, 14.35], [3.67, 5.33, 15.93], [-0.69, 8.26, 15.89], [5.92, 5.99, 16.6], [-2.93, 9.04, 16.48], [-3.77, 6.82, 17.42], [0.77, 3.59, 17.4], [-2.23, 3.87, 6.93], [-0.78, 0.87, 6.94], [-0.05, 9.08, 7.69], [3.05, 6.07, 7.69], [2.32, 8.4, 8.16], [-5.33, 5.4, 8.16], [-2.3, 5.3, 9.92], [-0.71, 2.3, 9.92], [0.01, 6.0, 10.59], [3.0, 9.01, 10.59], [2.3, 6.71, 11.27], [0.71, 9.72, 11.27], [-2.3, 3.68, 12.89], [5.32, 6.67, 12.91], [-0.0, 8.97, 13.57], [3.0, 5.98, 13.58], [2.31, 8.27, 14.24], [0.67, 11.27, 14.32], [-2.35, 5.32, 15.93], [-0.69, 2.26, 15.87], [-0.12, 5.98, 16.69], [-2.93, 3.01, 16.46], [2.22, 6.84, 17.42], [0.77, 9.6, 17.4], [-2.79, 4.61, 28.91], [-1.58, 2.2, 28.89], [-0.99, 4.0, 26.94], [2.62, 8.81, 26.94], [-2.79, 4.61, 24.95], [-1.59, 2.2, 24.97], [-0.99, 4.0, 22.97], [2.62, 8.81, 22.95], [-2.79, 4.63, 21.01], [-1.59, 2.19, 20.95], [-1.11, 4.02, 18.84], [2.61, 8.8, 19.09], [0.82, 3.4, 28.91], [-3.99, 7.01, 28.89], [2.62, 2.8, 26.94], [0.22, 1.6, 26.94], [0.81, 3.4, 24.95], [-3.99, 7.01, 24.97], [2.61, 2.8, 22.95], [0.21, 1.6, 22.97], [0.75, 3.39, 20.98], [-3.99, 7.03, 20.99], [2.61, 2.8, 19.11], [0.21, 1.61, 18.88], [2.02, 7.01, 28.91], [3.22, 4.61, 28.89], [3.82, 6.41, 26.94], [1.42, 5.21, 26.94], [2.02, 7.01, 24.95], [3.22, 4.61, 24.97], [3.82, 6.41, 22.97], [1.42, 5.2, 22.98], [2.02, 7.01, 21.0], [3.2, 4.61, 21.01], [3.95, 6.38, 18.97], [1.44, 5.22, 19.06], [5.63, 5.81, 28.91], [0.82, 9.41, 28.89], [-4.59, 5.2, 26.94], [-0.99, 10.01, 26.94], [5.62, 5.81, 24.95], [0.82, 9.41, 24.97], [-4.59, 5.21, 22.97], [-0.99, 10.01, 22.98], [5.65, 5.78, 21.02], [0.81, 9.4, 20.99], [-4.63, 5.22, 19.06], [-1.14, 10.01, 18.82], [-1.59, 8.21, 28.91], [-0.38, 5.81, 28.89], [0.22, 7.61, 26.94], [-2.19, 6.41, 26.94], [-1.59, 8.21, 24.95], [-0.39, 5.81, 24.97], [0.22, 7.61, 22.97], [-2.19, 6.42, 22.96], [-1.56, 8.21, 20.98], [-0.37, 5.79, 21.0], [0.21, 7.64, 18.93], [-2.07, 6.39, 19.02]], "largest_force_eV_per_A": 0.039}, "run_times": ["structure search with the learned potential PET-MAD and D3 (108 atoms): 181 s on 16 vCPUs (AMD EPYC).", "r²SCAN+rVV10 relaxation of a slab in our DFT code, 5 runs (48 to 108 atoms): 58 to 325 s each on 16 vCPUs (AMD EPYC, Intel Xeon).", "r²SCAN+rVV10 single point of a slab in our DFT code, 5 runs (48 to 108 atoms): 33 to 292 s each on 16 vCPUs (AMD EPYC, Intel Xeon)."]}